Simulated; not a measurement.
{"formula": "Sr2AgSn3", "space_group": "Cm", "property": "electric field gradients and quadrupole couplings", "method": {"name": "r²SCAN", "program": "dft", "known_error": "In our tests on 74 crystals, 83 quadrupole couplings of various elements lay typically 10% from the measured ones, and within 25% four times in five, though small ones can be far off."}, "notes": ["The gradients are for atoms at rest. Vzz is the tensor's principal value of largest size. A coupling is the size of eQVzz/h, for the isotope's tabulated quadrupole moment Q (Stone, IAEA, INDC(NDS)-0833, 2021). A site's number counts its element's sites in the structure's order.", "Spin–orbit coupling is left out, which can move the gradients at and beside Sn. In our tests it moved some heavy elements' by next to nothing, and Bi's in Bi₂Se₃ by over half."], "caution": "Some of these results are doubtful; see the notes after them.", "structure": {"cell": {"a": 11.699, "b": 5.124, "c": 7.914, "beta": 132.8}, "sites": [["Sr", "2a", 0, 0, 0], ["Sr", "2a", 0.0944, 0, 0.5907], ["Ag", "2a", 0.3791, 0, 0.5582], ["Sn", "2a", 0.384, 0, 0.1888], ["Sn", "2a", 0.6944, 0, 0.9899], ["Sn", "2a", 0.7186, 0, 0.4055]], "relaxed_in": "r²SCAN", "starting_structure": "a calculated one from the Alexandria database"}, "values": {"sites": {"Sr1": {"Vzz_1e21_V_per_m2": -0.48, "asymmetry": 0.1, "Vzz_axis": "at 73° to its shortest bond (to Sn)", "isotope": "87Sr", "quadrupole_coupling_size_MHz": 3.52, "highest_NQR_line_MHz": 0.587}, "Sr2": {"Vzz_1e21_V_per_m2": 0.73, "asymmetry": 0.63, "Vzz_axis": "towards a neighbouring Sn", "isotope": "87Sr", "quadrupole_coupling_size_MHz": 5.36, "highest_NQR_line_MHz": 0.865}, "Ag": {"Vzz_1e21_V_per_m2": -1.62, "asymmetry": 0.63}, "Sn1": {"Vzz_1e21_V_per_m2": -16.0, "asymmetry": 0.45}, "Sn2": {"Vzz_1e21_V_per_m2": -8.97, "asymmetry": 0.68}, "Sn3": {"Vzz_1e21_V_per_m2": -14.1, "asymmetry": 0.85}}}, "ground_state": {"method": "r²SCAN", "program": "dft", "energy_above_hull_meV_per_atom": 64, "magnetic_order": "none"}, "notes_on_the_results": {"notes": ["At Ag, Sn1, Sn2 and Sn3, a coarser mesh of k-points may change the gradient by up to a quarter, or by 0.04 × 10²¹ V/m² where it is small.", "Where the asymmetry is near 1, Vzz's sign and axis say little."]}, "run_times": {"this_property": ["r²SCAN single point with electric field gradients, 2 runs (6 atoms): 21 s (1,176 k-points) and 40 s (2,304 k-points) on 16 vCPUs (AMD EPYC)."]}}